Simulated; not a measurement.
{"material": "amorphous GeO₂ on Si₃Ge", "family": "amorphous insulators on silicon, germanium and other cubic channels", "design": {"channel": "Si3Ge", "host": "Ge", "guest": null, "share": 0.3, "nitrogen": 0}, "what": "one periodic stack of amorphous GeO₂ and Si₃Ge(001), with two interfaces", "formula": "Ge67O102Si64", "method": "A stack is periodic, with two abrupt interfaces on Si₃Ge(001), and has no native oxide, interlayer, hydrogen or fixed charge. The insulator has just enough extra anions to take the electrons of the faces' cut bonds. The channel is an unstrained, ordered cell of eight atoms, and not a random alloy. The insulator was melted and quenched between the faces by the learned potential PET-MAD, with every mass set to 25 u, under restraints that keep the channel whole, its back bonds free of anions, the anions apart and the film unpolarised. Then r²SCAN relaxed it for up to about eight steps at one k-point, with the channel's inner planes held, and lined up the two sides by the potentials at their atoms. The insulator's edges are medians over 6 cells of the glass alone, which PET-MAD quenched and r²SCAN relaxed. They are from PBE0 with 1/ε∞ of exact exchange, in one snapshot of PET-MAD's zero-point and 300 K vibrations. The channel's edges are HSE06's at r²SCAN's lattice, with the valence edge raised as spin–orbit coupling raises r²SCAN's. The code is our DFT code, but for the channel's lattice and spin–orbit shift and the glass's ε∞, which are VASP's.", "check_against_measurements": {"summary": "This method failed its check, against internal photoemission from one group on 12 channels and photoemission from seven groups on silicon. Between channels, a change in the insulator's conduction edge over the channel's valence edge was 0.68 eV off (root mean square), where 0.5 was allowed and predicting no change gives 0.70. A change of insulator was 0.69 eV off for electrons, against 0.64, and 0.87 for holes, against 0.92. Without silica, both were about twice as far off as predicting no change. Against internal photoemission, the conduction edges of insulators other than silica lay 0.5 eV too low on silicon, on average, and 0.5 eV too high on germanium. Barriers for holes were 0.7 eV too high on average, and Al₂O₃'s and HfO₂'s on silicon 0.9 to 2.3 eV too high. Nine of the alloy channels weren't compared, SiGe among them. The channel's gap, which the barrier for electrons subtracts, is unchecked, as are the density, the permittivity and the bonds.", "properties": {}}, "caveats": ["The potential feels no long-range field, and it sets where the ions near the interface end up, and so the interface's dipole. Melting eight pairs again in r²SCAN moved their mean barriers by up to 0.7 eV, and the standard errors leave that out.", "A stack has a gap if r²SCAN gives it over 0.3 eV at its one k-point. The others are averaged in, and the mean is unsound if they are the majority.", "By our own rule, a cell is partly crystallised if its cations' strongest Bragg peak is over half a perfect crystal's. Glassy ones have 0.15 to 0.4 of it, and some lie between.", "The hybrid's gaps of these glasses can miss those of real films by about 2 eV either way. Silica's is 9.9 eV against a measured 8.9 (Afanas'ev and Stesmans, 2000)."], "this_stack": {"electron_barrier_ev": 0.406, "hole_barrier_ev": 5.324, "r2scan_gap_at_one_k_point_ev": 0.303}, "mean_of_all_stacks": {"electron_barrier_ev": 1.039, "hole_barrier_ev": 4.691, "percent_with_a_gap": 50.0}, "partly_crystallised": false, "strongest_bragg_peak_of_the_cations": 0.213, "mean_atom_of_the_channel_faces": {"bonds_to_insulator_anions": 2.188, "bonds_to_insulator_cations": 0.0, "bonds_along_the_face": 0.0, "share_with_under_four_bonds": 0.0}, "largest_force_left_ev_angstrom": 0.341, "quench_ps": 14.4, "structure_from_learned_potential": {"lattice_angstrom": [[10.99, 0.0, 0.0], [0.0, 10.99, 0.0], [0.0, 0.0, 33.627]], "sites_fractional": [["Si", 0.0121, 0.0144, 0.4105], ["Si", 0.2065, 0.2257, 0.4087], ["Si", 0.021, 0.536, 0.4116], ["Si", 0.2468, 0.726, 0.4122], ["Si", 0.504, 0.0916, 0.4296], ["Si", 0.7442, 0.2316, 0.4112], ["Si", 0.5233, 0.5214, 0.4072], ["Si", 0.7331, 0.7179, 0.4131], ["Ge", 0.1091, 0.376, 0.3698], ["Si", 0.3731, 0.1276, 0.3731], ["Ge", 0.1295, 0.8715, 0.3727], ["Si", 0.3827, 0.628, 0.3676], ["Ge", 0.6312, 0.3729, 0.3701], ["Si", 0.881, 0.1269, 0.3686], ["Ge", 0.6293, 0.8658, 0.3711], ["Si", 0.8748, 0.6289, 0.3681], ["Si", 0.996, 0.2505, 0.3262], ["Ge", 0.2533, 0.9981, 0.3294], ["Si", 0.0017, 0.7531, 0.3281], ["Ge", 0.2503, 0.4983, 0.3285], ["Si", 0.4982, 0.2495, 0.3292], ["Ge", 0.7508, 0.9998, 0.3285], ["Si", 0.5015, 0.7529, 0.3269], ["Ge", 0.7535, 0.4996, 0.327], ["Si", 0.1236, 0.1264, 0.286], ["Si", 0.3764, 0.3736, 0.286], ["Si", 0.1236, 0.6264, 0.286], ["Si", 0.3764, 0.8736, 0.286], ["Si", 0.6236, 0.1264, 0.286], ["Si", 0.8764, 0.3736, 0.286], ["Si", 0.6236, 0.6264, 0.286], ["Si", 0.8764, 0.8736, 0.286], ["Si", 0.9986, 0.0014, 0.246], ["Si", 0.2514, 0.2486, 0.246], ["Si", 0.9986, 0.5014, 0.246], ["Si", 0.2514, 0.7486, 0.246], ["Si", 0.4986, 0.0014, 0.246], ["Si", 0.7514, 0.2486, 0.246], ["Si", 0.4986, 0.5014, 0.246], ["Si", 0.7514, 0.7486, 0.246], ["Ge", 0.1236, 0.3736, 0.2052], ["Si", 0.3764, 0.1264, 0.2052], ["Ge", 0.1236, 0.8736, 0.2052], ["Si", 0.3764, 0.6264, 0.2052], ["Ge", 0.6236, 0.3736, 0.2052], ["Si", 0.8764, 0.1264, 0.2052], ["Ge", 0.6236, 0.8736, 0.2052], ["Si", 0.8764, 0.6264, 0.2052], ["Si", 0.9986, 0.2486, 0.1634], ["Ge", 0.2514, 0.0014, 0.1634], ["Si", 0.9986, 0.7486, 0.1634], ["Ge", 0.2514, 0.5014, 0.1634], ["Si", 0.4986, 0.2486, 0.1634], ["Ge", 0.7514, 0.0014, 0.1634], ["Si", 0.4986, 0.7486, 0.1634], ["Ge", 0.7514, 0.5014, 0.1634], ["Si", 0.1236, 0.1264, 0.1226], ["Si", 0.3764, 0.3736, 0.1226], ["Si", 0.1236, 0.6264, 0.1226], ["Si", 0.3764, 0.8736, 0.1226], ["Si", 0.6236, 0.1264, 0.1226], ["Si", 0.8764, 0.3736, 0.1226], ["Si", 0.6236, 0.6264, 0.1226], ["Si", 0.8764, 0.8736, 0.1226], ["Si", 0.0011, 0.9998, 0.0822], ["Si", 0.2524, 0.2522, 0.081], ["Si", 0.0021, 0.4994, 0.0818], ["Si", 0.2532, 0.7529, 0.0811], ["Si", 0.501, 0.9994, 0.0836], ["Si", 0.753, 0.252, 0.0819], ["Si", 0.493, 0.5063, 0.0818], ["Si", 0.7558, 0.7478, 0.0833], ["Ge", 0.1147, 0.365, 0.0389], ["Si", 0.3901, 0.132, 0.042], ["Ge", 0.1255, 0.8758, 0.0393], ["Si", 0.3866, 0.6436, 0.0383], ["Ge", 0.6164, 0.3746, 0.0429], ["Si", 0.8913, 0.1362, 0.0418], ["Ge", 0.6067, 0.8513, 0.0451], ["Si", 0.8898, 0.6358, 0.0411], ["Si", 0.0246, 0.1797, 0.9859], ["Ge", 0.2482, 0.0237, 0.002], ["Si", 0.0346, 0.7294, 0.9948], ["Ge", 0.241, 0.5157, 0.0027], ["Si", 0.5356, 0.2232, 0.998], ["Ge", 0.7356, 0.0044, 0.0143], ["Si", 0.5136, 0.7172, 0.9806], ["Ge", 0.7328, 0.5255, 0.0082], ["Ge", 0.9254, 0.9361, 0.9399], ["O", 0.0966, 0.6992, 0.6991], ["O", 0.5416, 0.8561, 0.9635], ["O", 0.0766, 0.4311, 0.6823], ["O", 0.9354, 0.9551, 0.4459], ["Ge", 0.417, 0.5588, 0.6517], ["O", 0.2531, 0.1136, 0.819], ["O", 0.476, 0.5878, 0.7843], ["Ge", 0.457, 0.9088, 0.7216], ["O", 0.6103, 0.0617, 0.9103], ["Ge", 0.9629, 0.3421, 0.5539], ["O", 0.5068, 0.2606, 0.9519], ["Ge", 0.5061, 0.1813, 0.9062], ["O", 0.6653, 0.1133, 0.5151], ["O", 0.7247, 0.875, 0.5054], ["O", 0.3418, 0.5007, 0.8827], ["O", 0.7217, 0.4469, 0.7672], ["O", 0.573, 0.4691, 0.9135], ["O", 0.1845, 0.5897, 0.5063], ["O", 0.9763, 0.5136, 0.4571], ["Ge", 0.8804, 0.8621, 0.487], ["Ge", 0.7694, 0.707, 0.8704], ["Ge", 0.5254, 0.2058, 0.8165], ["Ge", 0.9777, 0.7158, 0.736], ["O", 0.94, 0.5605, 0.7377], ["O", 0.6459, 0.7357, 0.5762], ["O", 0.9788, 0.2818, 0.9553], ["O", 0.5984, 0.3524, 0.5061], ["O", 0.2316, 0.2906, 0.625], ["O", 0.6164, 0.9167, 0.7218], ["O", 0.1524, 0.6366, 0.8489], ["O", 0.6365, 0.6366, 0.9843], ["O", 0.03, 0.1984, 0.6727], ["O", 0.5016, 0.0549, 0.8298], ["O", 0.0358, 0.9018, 0.6546], ["Ge", 0.0548, 0.0721, 0.541], ["O", 0.9994, 0.0413, 0.9685], ["O", 0.6892, 0.7502, 0.6621], ["Ge", 0.7143, 0.7939, 0.7118], ["O", 0.2418, 0.3056, 0.448], ["O", 0.0776, 0.4533, 0.9016], ["O", 0.4584, 0.1969, 0.4606], ["O", 0.835, 0.8732, 0.602], ["O", 0.315, 0.8756, 0.8137], ["O", 0.772, 0.939, 0.9594], ["O", 0.4847, 0.5972, 0.6971], ["Ge", 0.4551, 0.9058, 0.8367], ["O", 0.6931, 0.6227, 0.8336], ["O", 0.361, 0.3808, 0.5169], ["O", 0.4457, 0.4609, 0.4433], ["O", 0.0362, 0.7538, 0.7825], ["Ge", 0.6038, 0.6781, 0.7948], ["O", 0.4775, 0.9465, 0.5345], ["O", 0.4024, 0.0286, 0.7507], ["O", 0.0231, 0.0662, 0.5929], ["O", 0.3034, 0.7568, 0.4562], ["O", 0.1568, 0.9741, 0.8847], ["Ge", 0.8894, 0.1562, 0.6933], ["O", 0.8721, 0.8182, 0.717], ["O", 0.6416, 0.1248, 0.4155], ["O", 0.0446, 0.2152, 0.878], ["O", 0.9125, 0.7606, 0.8552], ["Ge", 0.6022, 0.9734, 0.5024], ["O", 0.3782, 0.7817, 0.7403], ["O", 0.138, 0.6259, 0.4169], ["O", 0.5234, 0.9689, 0.4559], ["O", 0.5947, 0.9598, 0.6176], ["O", 0.2506, 0.8169, 0.5397], ["Ge", 0.9313, 0.9795, 0.6244], ["Ge", 0.0236, 0.591, 0.5011], ["Ge", 0.0136, 0.6722, 0.827], ["O", 0.4169, 0.8928, 0.8875], ["O", 0.7874, 0.2705, 0.4564], ["Ge", 0.7508, 0.2886, 0.758], ["O", 0.3302, 0.979, 0.5998], ["O", 0.5529, 0.4919, 0.572], ["O", 0.4401, 0.6681, 0.6148], ["Ge", 0.1691, 0.8176, 0.6522], ["O", 0.6265, 0.6173, 0.424], ["O", 0.4586, 0.2543, 0.5789], ["Ge", 0.2936, 0.7042, 0.506], ["Ge", 0.1913, 0.4898, 0.8667], ["O", 0.2894, 0.95, 0.9567], ["O", 0.4414, 0.1499, 0.6521], ["O", 0.9129, 0.9889, 0.8917], ["O", 0.439, 0.6607, 0.5239], ["O", 0.0465, 0.2295, 0.5294], ["O", 0.9233, 0.0882, 0.7391], ["O", 0.9465, 0.976, 0.5215], ["O", 0.4338, 0.6643, 0.9433], ["O", 0.2138, 0.058, 0.5301], ["Ge", 0.7318, 0.4671, 0.9194], ["Ge", 0.0863, 0.3189, 0.6443], ["O", 0.9746, 0.741, 0.5068], ["O", 0.9865, 0.3519, 0.6056], ["Ge", 0.4952, 0.3702, 0.5452], ["Ge", 0.3234, 0.9566, 0.5481], ["Ge", 0.4501, 0.0015, 0.6332], ["O", 0.4558, 0.4064, 0.6468], ["O", 0.2611, 0.5407, 0.7387], ["Ge", 0.3837, 0.336, 0.468], ["O", 0.8328, 0.0574, 0.6569], ["O", 0.4087, 0.2879, 0.7921], ["Ge", 0.4232, 0.5134, 0.9271], ["Ge", 0.3, 0.9901, 0.9069], ["O", 0.6526, 0.1986, 0.7854], ["O", 0.9775, 0.4932, 0.539], ["O", 0.7804, 0.4353, 0.9675], ["O", 0.6367, 0.1168, 0.9941], ["Ge", 0.8794, 0.4732, 0.7769], ["O", 0.8111, 0.2999, 0.545], ["O", 0.5662, 0.8235, 0.812], ["O", 0.9947, 0.0573, 0.8162], ["O", 0.9039, 0.313, 0.7759], ["O", 0.353, 0.1397, 0.9015], ["Ge", 0.3905, 0.2768, 0.6258], ["O", 0.6897, 0.6908, 0.751], ["O", 0.548, 0.2687, 0.8647], ["O", 0.3299, 0.4453, 0.9636], ["O", 0.8241, 0.3626, 0.8922], ["O", 0.2585, 0.575, 0.6543], ["O", 0.1475, 0.986, 0.7544], ["O", 0.1424, 0.2397, 0.7632], ["Ge", 0.2516, 0.2659, 0.8011], ["Ge", 0.5171, 0.6462, 0.5693], ["O", 0.9785, 0.7931, 0.9541], ["Ge", 0.6368, 0.9168, 0.9276], ["O", 0.1147, 0.1171, 0.424], ["Ge", 0.9765, 0.3304, 0.9058], ["Ge", 0.3992, 0.6236, 0.7404], ["Ge", 0.0495, 0.1071, 0.7695], ["O", 0.7667, 0.2518, 0.7071], ["O", 0.1331, 0.6274, 0.9817], ["Ge", 0.035, 0.0615, 0.866], ["Ge", 0.2788, 0.9969, 0.7827], ["Ge", 0.7244, 0.255, 0.5044], ["O", 0.6825, 0.8307, 0.8872], ["O", 0.8184, 0.7534, 0.449], ["O", 0.9366, 0.5324, 0.8209], ["O", 0.1717, 0.1655, 0.9897], ["O", 0.4015, 0.9106, 0.673], ["O", 0.7927, 0.6115, 0.9103], ["Ge", 0.1683, 0.5507, 0.6959], ["O", 0.1897, 0.3858, 0.8275], ["Ge", 0.6882, 0.8302, 0.6161]]}, "structure_after_r2scan": {"lattice_angstrom": [[10.99, 0.0, 0.0], [0.0, 10.99, 0.0], [0.0, 0.0, 33.627]], "sites_fractional": [["Si", 0.0102, 0.016, 0.4099], ["Si", 0.203, 0.2265, 0.4072], ["Si", 0.0133, 0.536, 0.4095], ["Si", 0.2377, 0.7253, 0.41], ["Si", 0.4965, 0.098, 0.4258], ["Si", 0.7352, 0.2241, 0.4099], ["Si", 0.5196, 0.5269, 0.4069], ["Si", 0.7307, 0.7185, 0.4111], ["Ge", 0.1071, 0.3783, 0.3687], ["Si", 0.3667, 0.1306, 0.3705], ["Ge", 0.1245, 0.8728, 0.3722], ["Si", 0.3792, 0.6302, 0.3674], ["Ge", 0.6253, 0.3728, 0.3714], ["Si", 0.88, 0.1283, 0.3686], ["Ge", 0.6344, 0.8637, 0.3683], ["Si", 0.8707, 0.6287, 0.3657], ["Si", 0.9954, 0.2502, 0.3257], ["Ge", 0.2505, 0.9968, 0.3283], ["Si", 0.0004, 0.7527, 0.3274], ["Ge", 0.25, 0.4991, 0.3279], ["Si", 0.4971, 0.2502, 0.3286], ["Ge", 0.7523, 0.0018, 0.328], ["Si", 0.4992, 0.7528, 0.3265], ["Ge", 0.7492, 0.4964, 0.3266], ["Si", 0.1236, 0.1264, 0.286], ["Si", 0.3764, 0.3736, 0.286], ["Si", 0.1236, 0.6264, 0.286], ["Si", 0.3764, 0.8736, 0.286], ["Si", 0.6236, 0.1264, 0.286], ["Si", 0.8764, 0.3736, 0.286], ["Si", 0.6236, 0.6264, 0.286], ["Si", 0.8764, 0.8736, 0.286], ["Si", 0.9986, 0.0014, 0.246], ["Si", 0.2514, 0.2486, 0.246], ["Si", 0.9986, 0.5014, 0.246], ["Si", 0.2514, 0.7486, 0.246], ["Si", 0.4986, 0.0014, 0.246], ["Si", 0.7514, 0.2486, 0.246], ["Si", 0.4986, 0.5014, 0.246], ["Si", 0.7514, 0.7486, 0.246], ["Ge", 0.1236, 0.3736, 0.2052], ["Si", 0.3764, 0.1264, 0.2052], ["Ge", 0.1236, 0.8736, 0.2052], ["Si", 0.3764, 0.6264, 0.2052], ["Ge", 0.6236, 0.3736, 0.2052], ["Si", 0.8764, 0.1264, 0.2052], ["Ge", 0.6236, 0.8736, 0.2052], ["Si", 0.8764, 0.6264, 0.2052], ["Si", 0.9986, 0.2486, 0.1634], ["Ge", 0.2514, 0.0014, 0.1634], ["Si", 0.9986, 0.7486, 0.1634], ["Ge", 0.2514, 0.5014, 0.1634], ["Si", 0.4986, 0.2486, 0.1634], ["Ge", 0.7514, 0.0014, 0.1634], ["Si", 0.4986, 0.7486, 0.1634], ["Ge", 0.7514, 0.5014, 0.1634], ["Si", 0.1236, 0.1264, 0.1226], ["Si", 0.3764, 0.3736, 0.1226], ["Si", 0.1236, 0.6264, 0.1226], ["Si", 0.3764, 0.8736, 0.1226], ["Si", 0.6236, 0.1264, 0.1226], ["Si", 0.8764, 0.3736, 0.1226], ["Si", 0.6236, 0.6264, 0.1226], ["Si", 0.8764, 0.8736, 0.1226], ["Si", 0.0003, 0.9971, 0.0829], ["Si", 0.2478, 0.2531, 0.0809], ["Si", 0.0015, 0.4979, 0.0822], ["Si", 0.2528, 0.751, 0.0811], ["Si", 0.5008, 0.9987, 0.0836], ["Si", 0.7509, 0.2516, 0.0816], ["Si", 0.493, 0.5035, 0.0818], ["Si", 0.7528, 0.7496, 0.0833], ["Ge", 0.0969, 0.3512, 0.0386], ["Si", 0.3796, 0.1239, 0.0422], ["Ge", 0.1164, 0.8654, 0.0396], ["Si", 0.3773, 0.632, 0.038], ["Ge", 0.6084, 0.3661, 0.0415], ["Si", 0.8824, 0.1253, 0.0424], ["Ge", 0.5936, 0.8401, 0.0449], ["Si", 0.8802, 0.6279, 0.0417], ["Si", 0.0036, 0.155, 0.9862], ["Ge", 0.2355, 0.0128, 0.0029], ["Si", 0.024, 0.7141, 0.9961], ["Ge", 0.2283, 0.5013, 0.0065], ["Si", 0.5241, 0.2084, 0.9984], ["Ge", 0.7196, 0.9956, 0.0182], ["Si", 0.4941, 0.6965, 0.9806], ["Ge", 0.7236, 0.5184, 0.0076], ["Ge", 0.9048, 0.9101, 0.9407], ["O", 0.0457, 0.6845, 0.6997], ["O", 0.5148, 0.8367, 0.9628], ["O", 0.0585, 0.4229, 0.6773], ["O", 0.9377, 0.9585, 0.4468], ["Ge", 0.374, 0.5679, 0.6452], ["O", 0.2147, 0.0884, 0.8181], ["O", 0.4401, 0.5666, 0.7783], ["Ge", 0.4284, 0.9011, 0.7195], ["O", 0.5824, 0.0328, 0.9086], ["Ge", 0.9458, 0.3371, 0.551], ["O", 0.4864, 0.2383, 0.9518], ["Ge", 0.4822, 0.1554, 0.9073], ["O", 0.6276, 0.1157, 0.5165], ["O", 0.7085, 0.8812, 0.4992], ["O", 0.3124, 0.4771, 0.8848], ["O", 0.6795, 0.421, 0.7682], ["O", 0.5471, 0.4421, 0.9121], ["O", 0.1671, 0.5842, 0.5041], ["O", 0.9631, 0.5123, 0.4546], ["Ge", 0.8698, 0.8635, 0.485], ["Ge", 0.7338, 0.6862, 0.8672], ["Ge", 0.488, 0.1773, 0.8166], ["Ge", 0.933, 0.6857, 0.7383], ["O", 0.8883, 0.5334, 0.7379], ["O", 0.6207, 0.7332, 0.5739], ["O", 0.9506, 0.2538, 0.9553], ["O", 0.5945, 0.3599, 0.5092], ["O", 0.1951, 0.2623, 0.6204], ["O", 0.5879, 0.9096, 0.7226], ["O", 0.1187, 0.61, 0.851], ["O", 0.6239, 0.6244, 0.9821], ["O", 0.9951, 0.1944, 0.6723], ["O", 0.4623, 0.0247, 0.8252], ["O", 0.9988, 0.8736, 0.649], ["Ge", 0.0383, 0.0683, 0.5402], ["O", 0.9828, 0.0171, 0.9669], ["O", 0.6669, 0.7532, 0.6594], ["Ge", 0.6801, 0.7844, 0.7104], ["O", 0.2411, 0.3051, 0.4464], ["O", 0.0472, 0.4256, 0.9027], ["O", 0.4758, 0.2204, 0.4532], ["O", 0.805, 0.8736, 0.5957], ["O", 0.2763, 0.8502, 0.8103], ["O", 0.7517, 0.9111, 0.9585], ["O", 0.4519, 0.5984, 0.6896], ["Ge", 0.414, 0.8782, 0.8358], ["O", 0.6663, 0.6036, 0.8274], ["O", 0.3525, 0.3753, 0.5146], ["O", 0.4384, 0.478, 0.4444], ["O", 0.0096, 0.7155, 0.7823], ["Ge", 0.5666, 0.6563, 0.7911], ["O", 0.4588, 0.9334, 0.5321], ["O", 0.3594, 0.0155, 0.7473], ["O", 0.0036, 0.0616, 0.5924], ["O", 0.2898, 0.7592, 0.4548], ["O", 0.128, 0.9549, 0.8837], ["Ge", 0.8559, 0.143, 0.6916], ["O", 0.8356, 0.8006, 0.7222], ["O", 0.6387, 0.11, 0.412], ["O", 0.0091, 0.1919, 0.8756], ["O", 0.8768, 0.7381, 0.8509], ["Ge", 0.5808, 0.9727, 0.5], ["O", 0.3496, 0.772, 0.7368], ["O", 0.1296, 0.6252, 0.4167], ["O", 0.4967, 0.9794, 0.4548], ["O", 0.5729, 0.9637, 0.6146], ["O", 0.2373, 0.8047, 0.5392], ["Ge", 0.9064, 0.9694, 0.6202], ["Ge", 0.0062, 0.5893, 0.4989], ["Ge", 0.9814, 0.6414, 0.8281], ["O", 0.3761, 0.8656, 0.8858], ["O", 0.7723, 0.2579, 0.4564], ["Ge", 0.707, 0.2641, 0.7569], ["O", 0.3104, 0.9806, 0.597], ["O", 0.5241, 0.49, 0.5745], ["O", 0.405, 0.6735, 0.6083], ["Ge", 0.1262, 0.8535, 0.6791], ["O", 0.6249, 0.6205, 0.4237], ["O", 0.436, 0.2524, 0.5786], ["Ge", 0.277, 0.698, 0.5031], ["Ge", 0.1624, 0.4648, 0.8694], ["O", 0.2649, 0.9323, 0.957], ["O", 0.4128, 0.1489, 0.6508], ["O", 0.8856, 0.9595, 0.8917], ["O", 0.4234, 0.6503, 0.5192], ["O", 0.0407, 0.2267, 0.53], ["O", 0.8917, 0.0685, 0.736], ["O", 0.9242, 0.9756, 0.5221], ["O", 0.4192, 0.6427, 0.9417], ["O", 0.1938, 0.0449, 0.5273], ["Ge", 0.7052, 0.4451, 0.9192], ["Ge", 0.0556, 0.306, 0.641], ["O", 0.9599, 0.7397, 0.5065], ["O", 0.9587, 0.3497, 0.6032], ["Ge", 0.4805, 0.3669, 0.5452], ["Ge", 0.3051, 0.9468, 0.5461], ["Ge", 0.4276, 0.0012, 0.631], ["O", 0.3874, 0.4099, 0.645], ["O", 0.2313, 0.5344, 0.7315], ["Ge", 0.3822, 0.3443, 0.4649], ["O", 0.8085, 0.0438, 0.6543], ["O", 0.3717, 0.2621, 0.793], ["Ge", 0.4003, 0.4909, 0.9287], ["Ge", 0.2694, 0.9698, 0.9073], ["O", 0.6084, 0.1707, 0.7821], ["O", 0.9551, 0.488, 0.5357], ["O", 0.767, 0.4268, 0.966], ["O", 0.6307, 0.1077, 0.9927], ["Ge", 0.8374, 0.4452, 0.7787], ["O", 0.8008, 0.2767, 0.5436], ["O", 0.5247, 0.7968, 0.8104], ["O", 0.9582, 0.0315, 0.8156], ["O", 0.8598, 0.2847, 0.7756], ["O", 0.3287, 0.1167, 0.9002], ["Ge", 0.3544, 0.2704, 0.6231], ["O", 0.64, 0.6714, 0.7447], ["O", 0.5217, 0.2372, 0.8638], ["O", 0.3142, 0.4248, 0.9665], ["O", 0.7935, 0.3352, 0.8926], ["O", 0.2191, 0.6082, 0.6502], ["O", 0.1082, 0.9668, 0.7531], ["O", 0.103, 0.2205, 0.7647], ["Ge", 0.2148, 0.2427, 0.8024], ["Ge", 0.4931, 0.6436, 0.5657], ["O", 0.9655, 0.7699, 0.9543], ["Ge", 0.6173, 0.8921, 0.9285], ["O", 0.1135, 0.118, 0.4234], ["Ge", 0.9451, 0.3031, 0.9065], ["Ge", 0.3705, 0.614, 0.7343], ["Ge", 0.0096, 0.0884, 0.7699], ["O", 0.7287, 0.2312, 0.7059], ["O", 0.1249, 0.6144, 0.9832], ["Ge", 0.0018, 0.0368, 0.8658], ["Ge", 0.2424, 0.975, 0.7811], ["Ge", 0.7055, 0.2469, 0.5037], ["O", 0.6464, 0.8059, 0.8855], ["O", 0.8172, 0.7564, 0.4465], ["O", 0.9063, 0.5003, 0.8212], ["O", 0.1518, 0.1477, 0.9885], ["O", 0.3884, 0.9028, 0.6696], ["O", 0.765, 0.5855, 0.9046], ["Ge", 0.1359, 0.5519, 0.69], ["O", 0.1598, 0.3655, 0.8285], ["Ge", 0.6618, 0.8311, 0.613]]}, "definitions": "The barrier for holes is the channel's valence edge less the insulator's, and that for electrons is the insulator's conduction edge less the channel's. By our own rule, the glass's valence edge passes over one filled level for every 20 anions, which in oxides usually puts it 0.2 to 0.7 eV under the highest, and with nitrogen can put it further. Its conduction edge passes over up to as many empty levels that are spread over fewer than ten atoms.", "run_times": ["r²SCAN and HSE06 on the channel's crystal in our DFT code (8 atoms): 120 s on 16 vCPUs (Intel Xeon).", "melt, quench and vibrations of the glass with PET-MAD, 6 runs (114 atoms): 2,234 to 2,953 s each on 4 vCPUs (AMD EPYC).", "r²SCAN relaxation of the glass in our DFT code, 6 runs (114 atoms): 148 to 634 s each on 16 vCPUs (AMD EPYC, Intel Xeon).", "levels of the glass in our DFT code, once with HSE06 and twice with dielectric-dependent PBE0, 6 runs (114 atoms): 408 to 4,064 s each on 16 vCPUs (AMD EPYC, Intel Xeon).", "melt and quench of the insulator on the channel with PET-MAD, 10 runs (233 atoms): 774 to 1,993 s each on 16 vCPUs (AMD EPYC, Intel Xeon).", "r²SCAN relaxation of the stack in our DFT code, 10 runs (233 atoms): 230 to 455 s each on 16 vCPUs (AMD EPYC, Intel Xeon)."]}